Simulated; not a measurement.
{"formula": "CaZr5N6", "space_group": "C2/m", "property": "optical response and colour of a metal", "method": {"name": "r²SCAN", "program": "dft", "known_error": "In our tests on 21 metals, its reflectance near 633 nm missed the measured one by 4 percentage points in the median, but by 19 to 28 in copper, TiN and AuAl₂, and in an earlier test by 38 in VN."}, "notes": ["The spectrum is that of independent particles, without local fields or spin–orbit coupling. The free electrons' damping isn't calculated, but taken as 0.1 eV. The transitions between bands are smeared by 0.1 eV, and their lifetimes, which would smooth peaks and dips, are left out.", "A reflectance is a flat surface's at normal incidence, and the colour is that of its mirror reflection in daylight. They and ε are means over polarisations. The film is free-standing and has that mean ε, and the sunlight is AM1.5G. The sphere is far smaller than the wavelength, and a value for a range is a mean over photon energy. The dip is the lowest clear local minimum from 390 to 750 nm, and its place is only rough.", "The lowest plasmon is taken as the first energy at which ε₁ rises through zero with an ε₂ under 2, or under 5 if that zero is sharp. The strongest peak of energy loss can lie far higher."], "structure": {"cell": {"a": 5.659, "b": 9.785, "c": 5.662, "beta": 109.54}, "sites": [["Ca", "2a", 0, 0, 0], ["Zr", "2d", 0, 0.5, 0.5], ["Zr", "4g", 0, 0.3344, 0], ["Zr", "4h", 0, 0.1638, 0.5], ["N", "4i", 0.2577, 0, 0.7471], ["N", "8j", 0.2423, 0.3288, 0.7409]], "relaxed_in": "r²SCAN", "starting_structure": "a calculated one from the Alexandria database"}, "values": {"unscreened_plasma_energy_of_free_electrons_eV": 5.79, "least_unscreened_plasma_energy_over_polarisations_eV": 5.07, "polarisation_of_plasmon_and_onset": "in the direction in which the crystal conducts best", "lowest_plasmon_eV": 2.64, "interband_onset_eV": null, "width_of_clear_window_above_plasmon_eV": 0.15, "reflectance_percent": {"450 nm": 7, "550 nm": 80, "633 nm": 87, "650 nm": 88}, "permittivity_at_633_nm": {"ε1": -8.0, "ε2": 1.8}, "dip_in_reflectance": {"wavelength_nm": 450, "reflectance_percent": 7}, "interband_ε2": {"0.5 eV": 58, "0.75 eV": 51, "1 eV": 15, "1.25 eV": 6.6, "1.5 eV": 3.4, "2 eV": 1.3, "3 eV": 1.6, "5 eV": 5.2}, "plasmonic_quality_−ε1/ε2_at_633_nm": 4.4, "colour_CIELAB": {"L*": 90, "a*": -13, "b*": 73, "C*": 74}, "sunlight_absorbed_by_an_opaque_piece_percent": 25, "daylight_through_a_10_nm_film_percent": 81, "width_of_hyperbolic_range_eV": 0.0, "absorption_of_a_small_sphere_in_water_um2_per_um3": {"400 to 700 nm": 50, "700 to 1350 nm": 2.3}, "mean_interband_ε2_from_800_to_2500_nm": 25}, "ground_state": {"method": "r²SCAN", "program": "dft", "energy_above_hull_meV_per_atom": 14, "magnetic_order": "none"}, "notes_on_the_results": {"notes": ["The free electrons' plasma energy is 5.79 eV (6.6 at 44° from c, 5.6 along b and 5.1 at 25° from a). The plasmon is given for light polarised in the direction in which the crystal conducts best. With the transitions between bands, the lowest plasmon lies at 2.64 eV, where that polarisation's ε₁ rises through zero and ε₂, with the free electrons' part, is 0.83.", "For light polarised in the direction in which the crystal conducts best, the ε₂ of the transitions between bands is already over 1 at 0.3 eV, the lowest energy that is looked at, so no onset is given. But it falls under 1 higher up. Counting only energies below 5 eV, it stays there longest from 1.64 eV, and that stretch ends at 2.79 eV. It stays under 1 from the plasmon up to 2.79 eV, which is a clear window of 0.15 eV.", "At 633 nm, depending on the polarisation, the reflectance runs from 85 to 90%, a contrast of 5 points.", "Between 0.5 and 5 eV, a small sphere of it in water absorbs with its most prominent peak at 2.29 eV, where its cross-section for each volume is 227 μm² per μm³ and ε is −3.4 + 0.80i for the polarisation that absorbs most. The sphere's plasmon needs ε₁ near −3.5 and a small ε₂."]}, "run_times": {"this_property": ["r²SCAN single point with independent-particle optics (12 atoms, 8×8×8 k-mesh, 130 bands, k·p interpolation between the k-points): 61 s on 16 vCPUs (AMD EPYC)."]}}